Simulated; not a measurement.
{"formula": "YIr2", "space_group": "P6_3/mmc", "property": "optical response and colour of a metal", "method": {"name": "r²SCAN", "program": "dft", "known_error": "In our tests on 21 metals, its reflectance near 633 nm missed the measured one by 4 percentage points in the median, but by 19 to 28 in copper, TiN and AuAl₂, and in an earlier test by 38 in VN."}, "notes": ["The spectrum is that of independent particles, without local fields or spin–orbit coupling. The free electrons' damping isn't calculated, but taken as 0.1 eV. The transitions between bands are smeared by 0.1 eV, and their lifetimes, which would smooth peaks and dips, are left out.", "A reflectance is a flat surface's at normal incidence, and the colour is that of its mirror reflection in daylight. They and ε are means over polarisations. The film is free-standing and has that mean ε, and the sunlight is AM1.5G. The sphere is far smaller than the wavelength, and a value for a range is a mean over photon energy. The dip is the lowest clear local minimum from 390 to 750 nm, and its place is only rough.", "The lowest plasmon is taken as the first energy at which ε₁ rises through zero with an ε₂ under 2, or under 5 if that zero is sharp. The strongest peak of energy loss can lie far higher. Over 8 eV ε₁ often grazes zero, so the plasmon can be many eV wide, and another zero could have counted. Its energy hasn't been tested against measurement."], "values": {"unscreened_plasma_energy_of_free_electrons_eV": 1.79, "least_unscreened_plasma_energy_over_polarisations_eV": 1.51, "polarisation_of_plasmon_and_onset": "along c", "lowest_plasmon_eV": 10.26, "interband_onset_eV": null, "reflectance_percent": {"450 nm": 58, "550 nm": 62, "633 nm": 63, "650 nm": 62}, "permittivity_at_633_nm": {"ε1": -0.43, "ε2": 36}, "dip_in_reflectance": {"wavelength_nm": 720, "reflectance_percent": 58}, "interband_ε2": {"0.5 eV": 78, "0.75 eV": 79, "1 eV": 62, "1.25 eV": 47, "1.5 eV": 35, "2 eV": 34, "3 eV": 18, "5 eV": 7.2}, "plasmonic_quality_−ε1/ε2_at_633_nm": 0.01, "colour_CIELAB": {"L*": 83, "a*": 0, "b*": 3, "C*": 3}, "sunlight_absorbed_by_an_opaque_piece_percent": 37, "daylight_through_a_10_nm_film_percent": 15, "width_of_hyperbolic_range_eV": 0.0, "absorption_of_a_small_sphere_in_water_um2_per_um3": {"400 to 700 nm": 11, "700 to 1350 nm": 3.6}, "mean_interband_ε2_from_800_to_2500_nm": 60}, "structure": {"cell": {"a": 5.332, "c": 8.679}, "sites": [["Y", "4f", "1/3", "2/3", 0.0677], ["Ir", "2a", 0, 0, 0], ["Ir", "6h", 0.8302, 0.6604, 0.25]], "relaxed_in": "r²SCAN", "starting_structure": "a calculated one from the Alexandria database"}, "ground_state": {"method": "r²SCAN", "program": "dft", "energy_above_hull_meV_per_atom": 0, "magnetic_order": "none"}, "notes_on_the_results": {"notes": ["The free electrons' plasma energy is 1.79 eV (1.5 across c and 2.3 along c). The plasmon is given for light polarised along c, where the crystal conducts best. That polarisation's ε₁ first rises through zero at 0.45 eV, but with an ε₂ of 106 that is too damped to count as a plasmon. The lowest zero that is sharp, or has little loss, is the plasmon at 10.26 eV.", "For light polarised along c, the ε₂ of the transitions between bands is already over 1 at 0.3 eV, the lowest energy that is looked at, so no onset is given. A clear window, in which it stays under 1 just above the plasmon, is looked for only where the plasmon lies under 5 eV.", "The absorption of a small sphere of it in water has no strong, clear peak between 0.5 and 5 eV, but rises to 75 μm² per μm³ by 5 eV. The sphere's plasmon needs ε₁ near −3.5 and a small ε₂.", "From 1.46 eV to 1.61 eV, ε₁ is negative for one polarisation and positive for another. But to count as hyperbolic it has to be larger in size than ε₂ in both, and no such range is 0.05 eV wide. Within that stretch it comes nearest at 1.56 eV, where ε is 2.2 + 35i across c and −3.9 + 29i along c."]}, "run_times": {"this_property": ["r²SCAN single point with independent-particle optics (12 atoms, 320 k-points, 216 bands, k·p interpolation between the k-points): 1.8 min on 4 vCPUs (AMD EPYC)."]}}